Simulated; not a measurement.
{"formula": "GaSnAsO6", "space_group": "P-31c", "property": "lattice thermal conductivity", "of": {"temperature_K": 600}, "method": {"name": "the phonons' Boltzmann equation with three-phonon, four-phonon and isotope scattering, and wave-like tunnelling between branches, on forces from r²SCAN", "program": "The DFT code, phono3py 4.13 and FourPhonon 1.3, with our own scripts for the force constants", "known_error": "In our test of r²SCAN near 300 K on 44 crystals that are bonded in three dimensions, it lay typically 13% above single crystals' measured values and 50% above polycrystals', and one in ten was off by a factor of 2."}, "notes": ["The conductivity is a mean over directions, for the perfect lattice as it is at 0 K, whether or not that survives to this temperature.", "The force constants were fitted to the forces in 78 randomly displaced supercells, with Born charges found by perturbation theory with r²SCAN.", "The strongest bonds set the cubic forces' share, which says little of a loosely held atom.", "The carriers' medians are weighted by the heat that each mode carries, and that of the free path needn't be the product of the other two. These medians follow whichever modes still carry the heat, so more scattering can raise them.", "Branches are counted from the lowest at each wavevector.", "The phonons' mesh has 405 wavevectors, and a listed mode's share of the heat is that of all its equivalent wavevectors together. The modes nearest Γ also stand for the longer waves that the mesh misses, so their shares, and those of the lowest frequencies, depend on the mesh.", "Tunnelling between branches is in the conductivity, and is left out of the shares of the heat and of the medians.", "The crystal is taken as perfectly ordered, and any mixing of its elements on one kind of site, as in a solid solution, would usually lower the conductivity, and greatly if their masses differ widely.", "Wavevectors q are in the reciprocal axes of the conventional cell.", "The values leave out spin–orbit coupling.", "The remaining notes are on the crystal's structure and ground state.", "The gap of an oxide of Zn, Cd, In or tetravalent Sn in r²SCAN is often half the real one."], "structure": {"cell": {"a": 4.902, "c": 8.804}, "sites": [["Ga", "2c", "1/3", "2/3", 0.25], ["Sn", "2b", 0, 0, 0], ["As", "2d", "2/3", "1/3", 0.25], ["O", "12i", 0.0189, 0.3615, 0.6336]], "relaxed_in": "r²SCAN", "starting_structure": "a calculated one from the Alexandria database"}, "values": {"conductivity_W_per_m_K": 10, "conductivity_by_axis_W_per_m_K": {"a": 9.9, "b": 9.9, "c": 10}, "isotopically_pure_conductivity_W_per_m_K": 10, "conductivity_in_100_nm_grains_W_per_m_K": 6.8, "conductivity_by_axis_within_one_100_nm_grain_W_per_m_K": {"a": 6.7, "b": 6.7, "c": 7.1}, "frequency_below_which_heat_is_carried_in_100_nm_grains_cm-1": {"50%": 108, "90%": 271}, "percent_of_heat_by_the_lowest_three_branches_in_100_nm_grains": 60, "lattice_thermal_diffusivity_mm2_per_s": 2.7, "isochoric_heat_capacity_MJ_per_m3_K": 3.68, "heat_carriers": {"median_free_path_nm": 39, "median_speed_km_per_s": 3.9, "median_lifetime_ps": 9.0, "percent_of_heat_capacity_that_carries_half_the_heat": 0.74}, "frequency_below_which_heat_is_carried_cm-1": {"50%": 87, "90%": 235}, "percent_of_heat_by_frequency_cm-1": {"0 to 50": 15, "50 to 100": 43, "100 to 150": 23, "150 to 200": 5, "200 to 250": 5, "250 to 300": 4, "over 300": 5}, "percent_of_heat_by_branch": {"1": 25, "2": 20, "3": 27, "4": 5, "5": 5, "6": 1, "7 to 54": 18}, "modes_that_carry_the_most_heat": [{"branch": 3, "at": "q = (1/9, 0, 0)", "equivalent_wavevectors": 6, "frequency_cm-1": 68, "speed_km_per_s": 7.6, "lifetime_ps": 20, "percent_of_heat": 7.9}, {"branch": 1, "at": "q = (1/9, 0, 1/5)", "equivalent_wavevectors": 12, "frequency_cm-1": 46, "speed_km_per_s": 3.8, "lifetime_ps": 38, "percent_of_heat": 6.3}, {"branch": 3, "at": "q = (1/9, 0, 1/5)", "equivalent_wavevectors": 12, "frequency_cm-1": 89, "speed_km_per_s": 7.4, "lifetime_ps": 9.8, "percent_of_heat": 5.9}, {"branch": 3, "at": "q = (0, 0, 1/5)", "equivalent_wavevectors": 2, "frequency_cm-1": 52, "speed_km_per_s": 6.8, "lifetime_ps": 49, "percent_of_heat": 4.7}, {"branch": 1, "at": "q = (1/9, 0, 0)", "equivalent_wavevectors": 6, "frequency_cm-1": 35, "speed_km_per_s": 4.0, "lifetime_ps": 35, "percent_of_heat": 3.8}, {"branch": 2, "at": "q = (1/9, 0, 1/5)", "equivalent_wavevectors": 12, "frequency_cm-1": 51, "speed_km_per_s": 4.5, "lifetime_ps": 16, "percent_of_heat": 3.5}, {"branch": 2, "at": "q = (1/9, 0, 0)", "equivalent_wavevectors": 6, "frequency_cm-1": 41, "speed_km_per_s": 4.7, "lifetime_ps": 18, "percent_of_heat": 2.6}, {"branch": 1, "at": "q = (1/9, 0, 2/5)", "equivalent_wavevectors": 12, "frequency_cm-1": 68, "speed_km_per_s": 3.7, "lifetime_ps": 18, "percent_of_heat": 2.1}], "heat_capacity_weighted_anharmonic_linewidth_percent_of_frequency": 2.3, "cubic_forces_at_classical_thermal_displacements_percent_of_harmonic": 17, "four_phonon_percent_of_heat_carrying_phonons_scattering": 4, "tunnelling_percent_of_conductivity": 7}, "ground_state": {"method": "r²SCAN", "program": "dft", "energy_above_hull_meV_per_atom": 31, "magnetic_order": "none"}, "notes_on_the_results": {"notes": ["The conductivity would be 4% higher without four-phonon scattering, and 1% higher in the relaxation-time approximation.", "Our own correction for the longest sound waves, which phono3py's mesh samples poorly, gives 14% of the conductivity.", "The grains' walls are taken to scatter every phonon. The conductivity in grains includes 0.72 W/(m K) of tunnelling, which was calculated again with the walls' scattering added to the modes' widths. The values by axis within one grain include tunnelling.", "Tunnelling isn't calculated again for the mean values without four-phonon scattering and with one isotope of each element, but is held at 0.72 W/(m K).", "By the fitted force constants, the lowest optical mode at Γ is 151 cm⁻¹, moving the atoms mostly perpendicular to c, with 41% of its kinetic energy on Ga, 31% on As and 28% on O; and the lowest mode of the waves that double the cell, at A, is 85 cm⁻¹, moving the atoms mostly perpendicular to c, with 33% of its kinetic energy on Sn, 25% on O, 21% on Ga and 21% on As. A mode can be low because its atoms are heavy, so these shares needn't show which atom is held most loosely.", "A separate calculation of its harmonic spectrum, by frozen waves, found no imaginary mode at its own wavevectors."]}, "run_times": {"this_property": ["Drawing of randomly displaced supercells: 2 s on 4 vCPUs (AMD EPYC).", "r²SCAN single point, 72 runs: from 8 s (72 atoms, 2×2×2 k-mesh) to 39 s (90 atoms, 18 k-points) on 16 vCPUs, summing to 27 min.", "r²SCAN single point, 10 runs (54 atoms, 2×2×2 k-mesh): 19 to 28 s each on 4 vCPUs (Intel Xeon), summing to 4.2 min.", "r²SCAN DFPT permittivity and Born charges with their ground state (18 atoms, 75 k-points, further k-points of its own for the field's response): 70 s on 16 vCPUs (Intel Xeon).", "phono3py and FourPhonon, phonon Boltzmann transport with three-phonon scattering and randomly sampled four-phonon processes, after a fit of force constants to given forces (18 atoms, 405 three-phonon q-points): 3.7 min on 16 vCPUs (AMD EPYC).", "Together these used 8.8 vCPU-hours."]}}